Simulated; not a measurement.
{"formula": "Sc6C3P", "space_group": "P2_1/m", "property": "Bader charges", "method": {"name": "r²SCAN, with Bader's analysis of the density", "program": "our DFT code", "known_error": "In our tests on over 100 crystals, our DFT code's and VASP's mean charges of an element differed by 0.01 e in the median, and by about 0.3 e at most, in perchlorates, where our DFT code's match a calculation with all the electrons."}, "notes": ["Sites are numbered by element in the order of the structure's list, and are given only where an element's atoms differ by 0.05 e or more.", "A Bader charge is not an oxidation state: in a salt it's usually smaller, and in an alloy it also counts how the atoms share the space.", "Our own script averages the atoms' charges, and gives any maximum of the density on a bond between two like atoms of a non-metal or metalloid to those atoms.", "Electrons between the atoms, as in an electride, count as an atom's unless the density has a maximum there."], "caution": "The crystal's structure or ground state is in some doubt; see the notes after the results.", "values": {"mean_charges_e": {"Sc": 1.54, "C": -2.39, "P": -2.06}, "charges_of_unlike_sites_e": {"Sc1": 1.6, "Sc2": 1.55, "Sc3": 1.5, "Sc4": 1.58, "Sc5": 1.43, "Sc6": 1.57, "C1": -2.35, "C2": -2.44, "C3": -2.37}, "mean_basin_volumes_Å3": {"Sc": 11.5, "C": 19.9, "P": 27.6}}, "structure": {"cell": {"a": 9.697, "b": 3.51, "c": 9.738, "beta": 109.59}, "sites": [["Sc", "2e", 0.0485, 0.25, 0.3894], ["Sc", "2e", 0.0865, 0.25, 0.9278], ["Sc", "2e", 0.2655, 0.25, 0.7042], ["Sc", "2e", 0.4443, 0.25, 0.1243], ["Sc", "2e", 0.5909, 0.25, 0.4492], ["Sc", "2e", 0.7626, 0.25, 0.7564], ["C", "2e", 0.0912, 0.25, 0.1578], ["C", "2e", 0.5074, 0.25, 0.6946], ["C", "2e", 0.8305, 0.25, 0.47], ["P", "2e", 0.702, 0.25, 0.0776]], "relaxed_in": "r²SCAN", "starting_structure": "a calculated one from the Alexandria database"}, "ground_state": {"method": "r²SCAN", "program": "our DFT code", "energy_above_hull_meV_per_atom": 64, "magnetic_order": "antiferromagnetic"}, "notes_on_the_results": {"notes": ["The remaining notes are on the crystal's structure and ground state.", "DFT often gives a metal weak moments that the real one lacks, so this one's may not be real."]}, "run_times": {"this_property": ["Our DFT code, r²SCAN single point with Bader charges (40 atoms, 168 k-points, spin-polarised): 4.1 min on 16 vCPUs (AMD EPYC)."]}}